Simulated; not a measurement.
{"series": "Loss of a proton from Sc(III) with n × chloride, at a net charge of +3 − n", "what_changes": "the number of ligands, n", "about": "These values are gathered from the members' own records, and the series may have further members that aren't given here. A pair of members is compared in the methods that have both. The methods disagree on it if two put it in opposite orders, each by more than any stated margin, and it's otherwise too close to tell if one is within that margin. Signs are counted likewise. A percentage is null where the mean size is within the margin. Agreement between methods doesn't show that they're right.", "quantities": [{"quantity": "pKa, with 12 outer waters", "methods_and_checks": ["Single points in def2-TZVPD and SMD water, with any CCSD(T) in a local approximation (DLPNO) and near its basis limit, on B3LYP-D4's structures and vibrations of the lowest forms that a learned potential proposed, at 25 °C. Any CCSD(T) has ωB97M-V's outer waters. All methods share their arrangements, which scatter by about 6 kJ/mol a solute, so small differences between members may be chance. Against 183 pKa values of complexes and oxoacids that were measured, or follow from measured constants, ωB97M-V's values with 12 outer waters were 1.6 powers of ten off on average (26% of their mean size), with a mean error of −0.3. The other methods' average misses were: PBE0-D3(BJ) 2.2, r²SCAN-D4 2.6, CCSD(T) 2.1 (on 81). Between like-charged cases that differ only in the ion or the ligand, the 1548 changes were off by 55% of their measured mean size, and 90% of the 1221 of a power of ten or more had the right sign. Within one oxidation state, the 563 changes were off by 80% of their measured mean size, and 85% of the 362 of a power of ten or more had the right sign. The check of ωB97M-V, whose marks were 2 powers of ten, 50% and 85%, was missed. "], "members": [{"member": "n = 1", "note": "[ScCl(H₂O)₅]²⁺ ⇌ [ScCl(OH)(H₂O)₄]⁺ + H⁺.", "ωB97M-V": 3.6, "PBE0-D3(BJ)": 1.7, "r²SCAN-D4": 1.7, "CCSD(T)": 4.3}, {"member": "n = 2", "note": "[ScCl₂(H₂O)₅]⁺ ⇌ [ScCl₂(OH)(H₂O)₃] + H₂O + H⁺. Its record lists a doubt.", "ωB97M-V": 6.1, "PBE0-D3(BJ)": 1.9, "r²SCAN-D4": 3.1, "CCSD(T)": 6.3}], "agreement": {"margin": 0.5, "all methods": {"on_each_member's_sign": {"agree": 2, "disagree": 0}, "on_each_pair's_order": {"agree": 0, "disagree": 0, "too_close_to_tell": 1}}, "PBE0-D3(BJ) against ωB97M-V": {"on_each_member's_sign": {"agree": 2, "disagree": 0}, "on_each_pair's_order": {"agree": 0, "disagree": 0, "too_close_to_tell": 1}, "mean_difference": -3.05, "mean_absolute_difference_as_percent_of_the_mean_size": 62.9, "mean_absolute_difference_in_changes_between_members_as_percent_of_their_mean_size": 92.0}, "r²SCAN-D4 against ωB97M-V": {"on_each_member's_sign": {"agree": 2, "disagree": 0}, "on_each_pair's_order": {"agree": 1, "disagree": 0}, "mean_difference": -2.45, "mean_absolute_difference_as_percent_of_the_mean_size": 50.5, "mean_absolute_difference_in_changes_between_members_as_percent_of_their_mean_size": 44.0}, "CCSD(T) against ωB97M-V": {"on_each_member's_sign": {"agree": 2, "disagree": 0}, "on_each_pair's_order": {"agree": 1, "disagree": 0}, "mean_difference": 0.45, "mean_absolute_difference_as_percent_of_the_mean_size": 9.3, "mean_absolute_difference_in_changes_between_members_as_percent_of_their_mean_size": 20.0}}}, {"quantity": "pKa, with no outer waters", "methods_and_checks": ["Single points in def2-TZVPD and SMD water, with any CCSD(T) in a local approximation (DLPNO) and near its basis limit, on B3LYP-D4's structures and vibrations of the lowest forms that a learned potential proposed, at 25 °C. Each species' form was chosen by ωB97M-V, allowing for outer waters, and so needn't be its lowest without them, or in another method. Against 184 pKa values of complexes and oxoacids that were measured, or follow from measured constants, ωB97M-V's values with no outer waters were 3.7 powers of ten off on average (61% of their mean size), with a mean error of −1.6. The other methods' average misses were: PBE0-D3(BJ) 3.7, r²SCAN-D4 3.6, LC-ωPBE-D3(BJ) 3.8, CCSD(T) 4.3 (on 98). Between like-charged cases that differ only in the ion or the ligand, the 1583 changes were off by 91% of their measured mean size, and 87% of the 1256 of a power of ten or more had the right sign. Within one oxidation state, the 564 changes were off by 118% of their measured mean size, and 85% of the 363 of a power of ten or more had the right sign. The check of ωB97M-V, whose marks were 2 powers of ten, 50% and 85%, was missed. "], "members": [{"member": "n = 1", "note": "[ScCl(H₂O)₅]²⁺ ⇌ [ScCl(OH)(H₂O)₄]⁺ + H⁺.", "ωB97M-V": -1.0, "PBE0-D3(BJ)": 1.4, "r²SCAN-D4": -0.3, "LC-ωPBE-D3(BJ)": 1.9, "CCSD(T)": 1.4}, {"member": "n = 2", "note": "[ScCl₂(H₂O)₅]⁺ ⇌ [ScCl₂(OH)(H₂O)₃] + H₂O + H⁺. Its record lists a doubt.", "ωB97M-V": -1.1, "PBE0-D3(BJ)": 0.6, "r²SCAN-D4": 0.2, "LC-ωPBE-D3(BJ)": 0.6, "CCSD(T)": 0.8}], "agreement": {"margin": 0.5, "all methods": {"on_each_member's_sign": {"agree": 0, "disagree": 2}, "on_each_pair's_order": {"agree": 0, "disagree": 0, "too_close_to_tell": 1}}, "PBE0-D3(BJ) against ωB97M-V": {"on_each_member's_sign": {"agree": 0, "disagree": 2}, "on_each_pair's_order": {"agree": 0, "disagree": 0, "too_close_to_tell": 1}, "mean_difference": 2.05, "mean_absolute_difference_as_percent_of_the_mean_size": 195.2, "mean_absolute_difference_in_changes_between_members_as_percent_of_their_mean_size": null}, "r²SCAN-D4 against ωB97M-V": {"on_each_member's_sign": {"agree": 0, "disagree": 0, "too_close_to_tell": 2}, "on_each_pair's_order": {"agree": 0, "disagree": 0, "too_close_to_tell": 1}, "mean_difference": 1.0, "mean_absolute_difference_as_percent_of_the_mean_size": 95.2, "mean_absolute_difference_in_changes_between_members_as_percent_of_their_mean_size": null}, "LC-ωPBE-D3(BJ) against ωB97M-V": {"on_each_member's_sign": {"agree": 0, "disagree": 2}, "on_each_pair's_order": {"agree": 0, "disagree": 0, "too_close_to_tell": 1}, "mean_difference": 2.3, "mean_absolute_difference_as_percent_of_the_mean_size": 219.0, "mean_absolute_difference_in_changes_between_members_as_percent_of_their_mean_size": null}, "CCSD(T) against ωB97M-V": {"on_each_member's_sign": {"agree": 0, "disagree": 2}, "on_each_pair's_order": {"agree": 0, "disagree": 0, "too_close_to_tell": 1}, "mean_difference": 2.15, "mean_absolute_difference_as_percent_of_the_mean_size": 204.8, "mean_absolute_difference_in_changes_between_members_as_percent_of_their_mean_size": null}}}]}